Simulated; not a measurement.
{"material": "amorphous Si₂Tm₂O₇ on 4H-SiC", "family": "amorphous insulators on GaN and silicon carbide", "design": {"channel": "4H-SiC", "host": "Si", "guest": "Tm", "share": 0.5, "nitrogen": 0}, "what": "one periodic stack of amorphous Si₂Tm₂O₇ and 4H-SiC(0001), with two interfaces", "formula": "Tm18C120H24O75Si138", "method": "Quenched from the melt with the learned potential PET-MAD, and partly relaxed in r²SCAN (our DFT code) with the channel's inner planes held. The barriers use this stack's line-up, HSE06 edges for the channel, and dielectric-dependent PBE0 edges for the vibrating glass. The channel is two mirrored halves, whose backs are capped with hydrogen and face each other across a gap.", "check_against_measurements": {"summary": "Barriers for holes were compared with 18 photoemission values from three groups, mostly of simple oxides on GaN. A change of insulator within one group's values was 0.63 eV off, against 1.03 eV for predicting no change, but among the metal oxides alone it was hardly better than predicting no change. Barriers for electrons failed the same check (1.6 eV off, no better than no change), and oxynitrides, the interface's own dipole and the other properties are unchecked.", "properties": {"barrier for holes": {"bar": "missed, with an error in a change of 0.63 eV, where 0.5 was allowed and predicting no change gives 1.03", "least_change_taken_as_resolved": "0.65 eV"}}, "failed": {"barrier for electrons": "an error in a change of 1.63 eV, against a bar of 0.50 and 1.60 for predicting no change"}}, "known_limit": "Against 12 measured cases on GaN and SiC, ten of this method's conduction edges were within about 0.8 eV, as often high as low. MgO's was about 3 eV too low, and that of an oxide of Al and Ti 1.5 eV too high. So a change in the barrier for electrons between insulators was no better than predicting none. Where our DFT code holds a lanthanide's 4f shell in the core, it uses pslibrary's PAW files with an added f projector. That projector was set by agreement with VASP, so a repeat in VASP isn't wholly independent.", "caveats": ["The learned potential treated Tm as Lu. DFT has Tm with its 4f shell in the core, so the edges leave out any 4f levels.", "By our own rule, a cell is partly crystallised if its cations' strongest Bragg peak is over half a perfect crystal's. Glassy ones have 0.15 to 0.4 of it, and some lie between.", "The hybrid's gaps of these glasses can miss those of real films by about 2 eV either way. Silica's is 9.9 eV against a measured 8.9 (Afanas'ev and Stesmans, 2000), and MgO's barriers on GaN are 2.3 eV for holes and 0.1 for electrons, against a measured 1.2 and 2.8 (Supardan and colleagues, 2019)."], "against_photoemission": "This very pair wasn't compared. In the check's SiO₂ on 4H-SiC, the insulator's conduction edge over the channel's valence edge is 0.13 eV above one group's measured value, and the barrier for holes is 0.88 eV above one group's measured value. This design may miss by another amount.", "quench_ps": 13.8, "partly_crystallised": false, "strongest_bragg_peak_of_the_cations": 0.375, "barriers_ev": {"electrons": 0.618, "holes": 3.543}, "r2scan_gap_at_one_k_point_ev": 2.535, "largest_force_left_ev_angstrom": 0.056, "structure_from_learned_potential": {"lattice_angstrom": [[9.228, 5.328, 0.0], [-9.228, 5.328, 0.0], [0.0, 0.0, 44.904]], "sites_fractional": [["Si", 0.0013, 0.5044, 0.6099], ["Si", 0.1649, 0.8386, 0.6115], ["Si", 0.0007, 0.0051, 0.6102], ["Si", 0.167, 0.3394, 0.6109], ["Si", 0.3296, 0.6706, 0.6108], ["Si", 0.3311, 0.1707, 0.6097], ["Si", 0.4958, 0.5038, 0.6108], ["Si", 0.6642, 0.8345, 0.6088], ["Si", 0.4993, 0.0045, 0.6112], ["Si", 0.6655, 0.3367, 0.6119], ["Si", 0.8292, 0.6663, 0.6095], ["Si", 0.8332, 0.1702, 0.6107], ["C", 0.1653, 0.6723, 0.5964], ["C", 0.3322, 0.0027, 0.5968], ["C", 0.1652, 0.1715, 0.5961], ["C", 0.3312, 0.5044, 0.5963], ["C", 0.4979, 0.8369, 0.5965], ["C", 0.5002, 0.3377, 0.5969], ["C", 0.6636, 0.6676, 0.5957], ["C", 0.8326, 0.003, 0.5965], ["C", 0.6662, 0.1703, 0.5972], ["C", 0.832, 0.5004, 0.5964], ["C", 0.9981, 0.836, 0.5968], ["C", 0.9994, 0.3359, 0.5965], ["Si", 0.1665, 0.6679, 0.5544], ["Si", 0.3332, 0.0001, 0.5546], ["Si", 0.1663, 0.1678, 0.5542], ["Si", 0.3328, 0.5006, 0.5544], ["Si", 0.4993, 0.834, 0.5544], ["Si", 0.5004, 0.3343, 0.5546], ["Si", 0.6659, 0.6664, 0.554], ["Si", 0.8334, 0.0008, 0.5543], ["Si", 0.6665, 0.1674, 0.5547], ["Si", 0.8328, 0.4995, 0.5544], ["Si", 0.9999, 0.8337, 0.5545], ["Si", 1.0, 0.3336, 0.5544], ["C", 0.1667, 0.5, 0.5403], ["C", 0.3333, 0.8333, 0.5403], ["C", 0.1667, 1.0, 0.5403], ["C", 0.3333, 0.3333, 0.5403], ["C", 0.5, 0.6667, 0.5403], ["C", 0.5, 0.1667, 0.5403], ["C", 0.6667, 0.5, 0.5403], ["C", 0.8333, 0.8333, 0.5403], ["C", 0.6667, 1.0, 0.5403], ["C", 0.8333, 0.3333, 0.5403], ["C", 0.0, 0.6667, 0.5403], ["C", 0.0, 0.1667, 0.5403], ["Si", 0.1667, 0.5, 0.4981], ["Si", 0.3333, 0.8333, 0.4981], ["Si", 0.1667, 1.0, 0.4981], ["Si", 0.3333, 0.3333, 0.4981], ["Si", 0.5, 0.6667, 0.4981], ["Si", 0.5, 0.1667, 0.4981], ["Si", 0.6667, 0.5, 0.4981], ["Si", 0.8333, 0.8333, 0.4981], ["Si", 0.6667, 1.0, 0.4981], ["Si", 0.8333, 0.3333, 0.4981], ["Si", 0.0, 0.6667, 0.4981], ["Si", 0.0, 0.1667, 0.4981], ["C", 0.1667, 0.6667, 0.4841], ["C", 0.3333, 0.0, 0.4841], ["C", 0.1667, 0.1667, 0.4841], ["C", 0.3333, 0.5, 0.4841], ["C", 0.5, 0.8333, 0.4841], ["C", 0.5, 0.3333, 0.4841], ["C", 0.6667, 0.6667, 0.4841], ["C", 0.8333, 0.0, 0.4841], ["C", 0.6667, 0.1667, 0.4841], ["C", 0.8333, 0.5, 0.4841], ["C", 0.0, 0.8333, 0.4841], ["C", 0.0, 0.3333, 0.4841], ["Si", 0.1667, 0.6667, 0.4421], ["Si", 0.3333, 0.0, 0.4421], ["Si", 0.1667, 0.1667, 0.4421], ["Si", 0.3333, 0.5, 0.4421], ["Si", 0.5, 0.8333, 0.4421], ["Si", 0.5, 0.3333, 0.4421], ["Si", 0.6667, 0.6667, 0.4421], ["Si", 0.8333, 0.0, 0.4421], ["Si", 0.6667, 0.1667, 0.4421], ["Si", 0.8333, 0.5, 0.4421], ["Si", 0.0, 0.8333, 0.4421], ["Si", 0.0, 0.3333, 0.4421], ["C", 1.0, 0.5, 0.4282], ["C", 0.1667, 0.8333, 0.4282], ["C", 0.0, 0.0, 0.4282], ["C", 0.1667, 0.3333, 0.4282], ["C", 0.3333, 0.6667, 0.4282], ["C", 0.3333, 0.1667, 0.4282], ["C", 0.5, 0.5, 0.4282], ["C", 0.6667, 0.8333, 0.4282], ["C", 0.5, 1.0, 0.4282], ["C", 0.6667, 0.3333, 0.4282], ["C", 0.8333, 0.6667, 0.4282], ["C", 0.8333, 0.1667, 0.4282], ["Si", 1.0, 0.5, 0.386], ["Si", 0.1667, 0.8333, 0.386], ["Si", 0.0, 0.0, 0.386], ["Si", 0.1667, 0.3333, 0.386], ["Si", 0.3333, 0.6667, 0.386], ["Si", 0.3333, 0.1667, 0.386], ["Si", 0.5, 0.5, 0.386], ["Si", 0.6667, 0.8333, 0.386], ["Si", 0.5, 1.0, 0.386], ["Si", 0.6667, 0.3333, 0.386], ["Si", 0.8333, 0.6667, 0.386], ["Si", 0.8333, 0.1667, 0.386], ["C", 0.1667, 0.6667, 0.3719], ["C", 0.3333, 0.0, 0.3719], ["C", 0.1667, 0.1667, 0.3719], ["C", 0.3333, 0.5, 0.3719], ["C", 0.5, 0.8333, 0.3719], ["C", 0.5, 0.3333, 0.3719], ["C", 0.6667, 0.6667, 0.3719], ["C", 0.8333, 0.0, 0.3719], ["C", 0.6667, 0.1667, 0.3719], ["C", 0.8333, 0.5, 0.3719], ["C", 0.0, 0.8333, 0.3719], ["C", 0.0, 0.3333, 0.3719], ["H", 0.1667, 0.6667, 0.3481], ["H", 0.3333, 0.0, 0.3481], ["H", 0.1667, 0.1667, 0.3481], ["H", 0.3333, 0.5, 0.3481], ["H", 0.5, 0.8333, 0.3481], ["H", 0.5, 0.3333, 0.3481], ["H", 0.6667, 0.6667, 0.3481], ["H", 0.8333, 0.0, 0.3481], ["H", 0.6667, 0.1667, 0.3481], ["H", 0.8333, 0.5, 0.3481], ["H", 0.0, 0.8333, 0.3481], ["H", 0.0, 0.3333, 0.3481], ["Si", 1.0, 0.5011, 0.0006], ["Si", 0.1709, 0.8392, 0.9991], ["Si", 0.998, 0.0014, 0.9968], ["Si", 0.1619, 0.3323, 0.0019], ["Si", 0.3356, 0.6715, 0.0012], ["Si", 0.3316, 0.1676, 0.0047], ["Si", 0.4891, 0.4948, 0.0011], ["Si", 0.6662, 0.8398, 0.9978], ["Si", 0.5012, 0.0069, 0.9984], ["Si", 0.6661, 0.3424, 0.9995], ["Si", 0.8356, 0.6669, 0.9985], ["Si", 0.832, 0.1706, 0.0005], ["C", 0.1675, 0.6707, 0.014], ["C", 0.3348, 0.0021, 0.0145], ["C", 0.1623, 0.1654, 0.015], ["C", 0.3295, 0.5014, 0.0151], ["C", 0.502, 0.84, 0.0135], ["C", 0.4992, 0.3364, 0.0154], ["C", 0.6632, 0.6664, 0.0109], ["C", 0.8328, 0.0012, 0.0131], ["C", 0.6647, 0.1731, 0.0134], ["C", 0.8335, 0.5027, 0.0142], ["C", 0.0001, 0.8353, 0.012], ["C", 0.9989, 0.335, 0.0147], ["Si", 0.1667, 0.6676, 0.0559], ["Si", 0.3337, 0.9995, 0.0564], ["Si", 0.1646, 0.1656, 0.0566], ["Si", 0.3327, 0.5003, 0.0567], ["Si", 0.501, 0.8353, 0.0557], ["Si", 0.5006, 0.3343, 0.0569], ["Si", 0.6662, 0.667, 0.0551], ["Si", 0.8333, 0.9998, 0.0553], ["Si", 0.666, 0.1678, 0.0556], ["Si", 0.8334, 0.5004, 0.056], ["Si", 0.9999, 0.8336, 0.0551], ["Si", 0.9998, 0.3335, 0.0564], ["C", 0.1667, 0.5, 0.07], ["C", 0.3333, 0.8333, 0.07], ["C", 0.1667, 1.0, 0.07], ["C", 0.3333, 0.3333, 0.07], ["C", 0.5, 0.6667, 0.07], ["C", 0.5, 0.1667, 0.07], ["C", 0.6667, 0.5, 0.07], ["C", 0.8333, 0.8333, 0.07], ["C", 0.6667, 1.0, 0.07], ["C", 0.8333, 0.3333, 0.07], ["C", 0.0, 0.6667, 0.07], ["C", 0.0, 0.1667, 0.07], ["Si", 0.1667, 0.5, 0.1121], ["Si", 0.3333, 0.8333, 0.1121], ["Si", 0.1667, 1.0, 0.1121], ["Si", 0.3333, 0.3333, 0.1121], ["Si", 0.5, 0.6667, 0.1121], ["Si", 0.5, 0.1667, 0.1121], ["Si", 0.6667, 0.5, 0.1121], ["Si", 0.8333, 0.8333, 0.1121], ["Si", 0.6667, 1.0, 0.1121], ["Si", 0.8333, 0.3333, 0.1121], ["Si", 0.0, 0.6667, 0.1121], ["Si", 0.0, 0.1667, 0.1121], ["C", 0.1667, 0.6667, 0.1262], ["C", 0.3333, 0.0, 0.1262], ["C", 0.1667, 0.1667, 0.1262], ["C", 0.3333, 0.5, 0.1262], ["C", 0.5, 0.8333, 0.1262], ["C", 0.5, 0.3333, 0.1262], ["C", 0.6667, 0.6667, 0.1262], ["C", 0.8333, 0.0, 0.1262], ["C", 0.6667, 0.1667, 0.1262], ["C", 0.8333, 0.5, 0.1262], ["C", 0.0, 0.8333, 0.1262], ["C", 0.0, 0.3333, 0.1262], ["Si", 0.1667, 0.6667, 0.1682], ["Si", 0.3333, 0.0, 0.1682], ["Si", 0.1667, 0.1667, 0.1682], ["Si", 0.3333, 0.5, 0.1682], ["Si", 0.5, 0.8333, 0.1682], ["Si", 0.5, 0.3333, 0.1682], ["Si", 0.6667, 0.6667, 0.1682], ["Si", 0.8333, 0.0, 0.1682], ["Si", 0.6667, 0.1667, 0.1682], ["Si", 0.8333, 0.5, 0.1682], ["Si", 0.0, 0.8333, 0.1682], ["Si", 0.0, 0.3333, 0.1682], ["C", 1.0, 0.5, 0.1821], ["C", 0.1667, 0.8333, 0.1821], ["C", 0.0, 0.0, 0.1821], ["C", 0.1667, 0.3333, 0.1821], ["C", 0.3333, 0.6667, 0.1821], ["C", 0.3333, 0.1667, 0.1821], ["C", 0.5, 0.5, 0.1821], ["C", 0.6667, 0.8333, 0.1821], ["C", 0.5, 1.0, 0.1821], ["C", 0.6667, 0.3333, 0.1821], ["C", 0.8333, 0.6667, 0.1821], ["C", 0.8333, 0.1667, 0.1821], ["Si", 1.0, 0.5, 0.2243], ["Si", 0.1667, 0.8333, 0.2243], ["Si", 0.0, 0.0, 0.2243], ["Si", 0.1667, 0.3333, 0.2243], ["Si", 0.3333, 0.6667, 0.2243], ["Si", 0.3333, 0.1667, 0.2243], ["Si", 0.5, 0.5, 0.2243], ["Si", 0.6667, 0.8333, 0.2243], ["Si", 0.5, 1.0, 0.2243], ["Si", 0.6667, 0.3333, 0.2243], ["Si", 0.8333, 0.6667, 0.2243], ["Si", 0.8333, 0.1667, 0.2243], ["C", 0.1667, 0.6667, 0.2383], ["C", 0.3333, 0.0, 0.2383], ["C", 0.1667, 0.1667, 0.2383], ["C", 0.3333, 0.5, 0.2383], ["C", 0.5, 0.8333, 0.2383], ["C", 0.5, 0.3333, 0.2383], ["C", 0.6667, 0.6667, 0.2383], ["C", 0.8333, 0.0, 0.2383], ["C", 0.6667, 0.1667, 0.2383], ["C", 0.8333, 0.5, 0.2383], ["C", 0.0, 0.8333, 0.2383], ["C", 0.0, 0.3333, 0.2383], ["H", 0.1667, 0.6667, 0.2622], ["H", 0.3333, 0.0, 0.2622], ["H", 0.1667, 0.1667, 0.2622], ["H", 0.3333, 0.5, 0.2622], ["H", 0.5, 0.8333, 0.2622], ["H", 0.5, 0.3333, 0.2622], ["H", 0.6667, 0.6667, 0.2622], ["H", 0.8333, 0.0, 0.2622], ["H", 0.6667, 0.1667, 0.2622], ["H", 0.8333, 0.5, 0.2622], ["H", 0.0, 0.8333, 0.2622], ["H", 0.0, 0.3333, 0.2622], ["Tm", 0.511, 0.6361, 0.7983], ["Si", 0.9531, 0.2524, 0.8764], ["O", 0.3111, 0.5275, 0.7002], ["O", 0.2792, 0.2356, 0.9191], ["O", 0.4452, 0.4615, 0.9638], ["O", 0.3524, 0.6966, 0.8602], ["O", 0.2022, 0.9042, 0.8477], ["O", 0.3233, 0.6741, 0.647], ["O", 0.0005, 0.0027, 0.9607], ["O", 0.4421, 0.954, 0.8028], ["O", 0.7292, 0.1273, 0.8106], ["Si", 0.8494, 0.6955, 0.7906], ["O", 0.8116, 0.4674, 0.9144], ["Tm", 0.7519, 0.3288, 0.7942], ["O", 0.1007, 0.4166, 0.8711], ["O", 0.1143, 0.2688, 0.7514], ["Si", 0.7205, 0.3328, 0.8911], ["O", 0.3008, 0.4466, 0.7861], ["O", 0.0106, 0.282, 0.8012], ["O", 0.9774, 0.0574, 0.711], ["O", 0.1708, 0.3201, 0.9652], ["O", 0.5442, 0.9884, 0.7496], ["Tm", 0.7963, 0.8118, 0.7326], ["O", 0.6987, 0.6691, 0.7735], ["O", 0.6484, 0.5627, 0.696], ["O", 0.835, 0.1783, 0.7373], ["O", 0.3932, 0.8444, 0.6938], ["Si", 0.9572, 0.1306, 0.7405], ["O", 0.8907, 0.9992, 0.7647], ["O", 0.5997, 0.1894, 0.9087], ["Si", 0.4717, 0.0117, 0.6831], ["O", 0.5038, 0.0216, 0.9615], ["O", 0.6636, 0.8541, 0.7067], ["O", 0.9593, 0.1353, 0.8554], ["O", 0.5711, 0.8454, 0.9025], ["O", 0.1697, 0.3527, 0.6474], ["O", 0.048, 0.3615, 0.698], ["O", 0.5638, 0.536, 0.8357], ["Tm", 0.1646, 0.6616, 0.9409], ["Tm", 0.8249, 0.9889, 0.6734], ["Si", 0.2103, 0.5803, 0.8805], ["O", 0.8144, 0.651, 0.6451], ["O", 0.6314, 0.5609, 0.9209], ["Tm", 0.4809, 0.3364, 0.6758], ["O", 0.163, 0.8467, 0.6485], ["Si", 0.53, 0.3687, 0.8421], ["O", 0.1341, 0.8486, 0.7115], ["O", 0.0054, 0.0136, 0.6467], ["O", 0.1636, 0.1511, 0.8014], ["O", 0.1206, 0.6743, 0.8866], ["Si", 0.1113, 0.7756, 0.7434], ["Tm", 0.3088, 0.0892, 0.8202], ["O", 0.827, 0.175, 0.9652], ["Tm", 0.1609, 0.026, 0.681], ["Si", 0.3026, 0.3047, 0.9512], ["O", 0.8251, 0.2949, 0.8716], ["Si", 0.1918, 0.3694, 0.6831], ["O", 0.3244, 0.1737, 0.6454], ["O", 0.8668, 0.8353, 0.8892], ["O", 0.889, 0.809, 0.6911], ["O", 0.1971, 0.8521, 0.9628], ["Tm", 0.8942, 0.0443, 0.8131], ["O", 0.6704, 0.2746, 0.7515], ["O", 0.6649, 0.3373, 0.6491], ["Si", 0.7302, 0.5148, 0.94], ["O", 0.5506, 0.9824, 0.855], ["Tm", 0.2206, 0.5146, 0.7432], ["O", 0.5497, 0.2835, 0.8133], ["Tm", 0.6954, 0.0559, 0.9323], ["O", 0.3889, 0.7186, 0.7686], ["O", 0.9677, 0.7614, 0.762], ["O", 0.3348, 0.1821, 0.9679], ["O", 0.84, 0.5519, 0.8044], ["O", 0.6638, 0.4112, 0.8666], ["Si", 0.6667, 0.1398, 0.7351], ["O", 0.3743, 0.2464, 0.8534], ["O", 0.4851, 0.5054, 0.6472], ["O", 0.5056, 0.0132, 0.6477], ["O", 0.0101, 0.508, 0.6463], ["O", 0.6286, 0.8542, 0.8152], ["Tm", 0.786, 0.6766, 0.8598], ["O", 0.657, 0.3734, 0.9633], ["Si", 0.405, 0.8784, 0.7689], ["Tm", 0.0086, 0.0204, 0.9137], ["O", 0.3955, 0.1029, 0.6932], ["O", 0.6415, 0.1237, 0.6986], ["O", 0.2542, 0.88, 0.7644], ["O", 0.656, 0.8454, 0.961], ["O", 0.8753, 0.8057, 0.8186], ["Tm", 0.4999, 0.697, 0.6773], ["O", 0.3434, 0.6713, 0.9649], ["O", 0.0051, 0.5035, 0.9648], ["O", 0.3605, 0.8976, 0.8962], ["O", 0.9009, 0.5628, 0.6923], ["O", 0.162, 0.9406, 0.906], ["Tm", 0.5085, 0.6631, 0.9332], ["O", 0.2838, 0.5853, 0.912], ["O", 0.9175, 0.1706, 0.9088], ["O", 0.1077, 0.6233, 0.739], ["O", 0.8356, 0.1711, 0.6476], ["Si", 0.8105, 0.6399, 0.6809], ["Tm", 0.1592, 0.6914, 0.6785], ["Si", 0.4658, 0.8506, 0.8779], ["O", 0.8369, 0.6513, 0.9617], ["Si", 0.5889, 0.9801, 0.8203], ["O", 0.662, 0.8316, 0.6452], ["Tm", 0.3729, 0.0758, 0.9299], ["Si", 0.154, 0.2886, 0.7886], ["O", 0.2553, 0.2661, 0.6936], ["Tm", 0.8542, 0.3503, 0.676], ["Si", 0.1984, 0.856, 0.881]]}, "structure_after_r2scan": {"lattice_angstrom": [[9.228, 5.328, 0.0], [-9.228, 5.328, 0.0], [0.0, 0.0, 44.904]], "sites_fractional": [["Si", 0.0028, 0.5006, 0.6096], ["Si", 0.166, 0.8347, 0.6113], ["Si", 0.0019, 0.0018, 0.6103], ["Si", 0.168, 0.3356, 0.6103], ["Si", 0.3316, 0.6672, 0.6103], ["Si", 0.3316, 0.1663, 0.6097], ["Si", 0.4971, 0.5005, 0.6107], ["Si", 0.6661, 0.8322, 0.6089], ["Si", 0.5008, 0.0014, 0.6109], ["Si", 0.667, 0.3331, 0.6116], ["Si", 0.8301, 0.6624, 0.6092], ["Si", 0.8342, 0.1662, 0.6103], ["C", 0.1667, 0.6692, 0.5964], ["C", 0.3333, 0.9995, 0.5968], ["C", 0.1664, 0.1683, 0.5961], ["C", 0.3325, 0.5012, 0.5962], ["C", 0.4995, 0.8344, 0.5966], ["C", 0.5009, 0.3344, 0.5971], ["C", 0.6649, 0.6652, 0.5959], ["C", 0.834, 0.9999, 0.5964], ["C", 0.6672, 0.1671, 0.597], ["C", 0.8336, 0.4976, 0.5963], ["C", 0.9989, 0.8327, 0.597], ["C", 0.0005, 0.3326, 0.5963], ["Si", 0.1667, 0.6674, 0.5544], ["Si", 0.3333, 0.9994, 0.5546], ["Si", 0.1664, 0.1671, 0.5542], ["Si", 0.3331, 0.5001, 0.5543], ["Si", 0.4996, 0.8335, 0.5544], ["Si", 0.5005, 0.3337, 0.5547], ["Si", 0.6659, 0.666, 0.5541], ["Si", 0.8336, 0.0001, 0.5543], ["Si", 0.6667, 0.1669, 0.5546], ["Si", 0.8331, 0.4989, 0.5543], ["Si", 0.0, 0.8332, 0.5546], ["Si", 0.0, 0.333, 0.5543], ["C", 0.1667, 0.5, 0.5403], ["C", 0.3333, 0.8333, 0.5403], ["C", 0.1667, 1.0, 0.5403], ["C", 0.3333, 0.3333, 0.5403], ["C", 0.5, 0.6667, 0.5403], ["C", 0.5, 0.1667, 0.5403], ["C", 0.6667, 0.5, 0.5403], ["C", 0.8333, 0.8333, 0.5403], ["C", 0.6667, 1.0, 0.5403], ["C", 0.8333, 0.3333, 0.5403], ["C", 0.0, 0.6667, 0.5403], ["C", 0.0, 0.1667, 0.5403], ["Si", 0.1667, 0.5, 0.4981], ["Si", 0.3333, 0.8333, 0.4981], ["Si", 0.1667, 1.0, 0.4981], ["Si", 0.3333, 0.3333, 0.4981], ["Si", 0.5, 0.6667, 0.4981], ["Si", 0.5, 0.1667, 0.4981], ["Si", 0.6667, 0.5, 0.4981], ["Si", 0.8333, 0.8333, 0.4981], ["Si", 0.6667, 1.0, 0.4981], ["Si", 0.8333, 0.3333, 0.4981], ["Si", 0.0, 0.6667, 0.4981], ["Si", 0.0, 0.1667, 0.4981], ["C", 0.1667, 0.6667, 0.4841], ["C", 0.3333, 0.0, 0.4841], ["C", 0.1667, 0.1667, 0.4841], ["C", 0.3333, 0.5, 0.4841], ["C", 0.5, 0.8333, 0.4841], ["C", 0.5, 0.3333, 0.4841], ["C", 0.6667, 0.6667, 0.4841], ["C", 0.8333, 0.0, 0.4841], ["C", 0.6667, 0.1667, 0.4841], ["C", 0.8333, 0.5, 0.4841], ["C", 0.0, 0.8333, 0.4841], ["C", 0.0, 0.3333, 0.4841], ["Si", 0.1667, 0.6667, 0.4421], ["Si", 0.3333, 0.0, 0.4421], ["Si", 0.1667, 0.1667, 0.4421], ["Si", 0.3333, 0.5, 0.4421], ["Si", 0.5, 0.8333, 0.4421], ["Si", 0.5, 0.3333, 0.4421], ["Si", 0.6667, 0.6667, 0.4421], ["Si", 0.8333, 0.0, 0.4421], ["Si", 0.6667, 0.1667, 0.4421], ["Si", 0.8333, 0.5, 0.4421], ["Si", 0.0, 0.8333, 0.4421], ["Si", 0.0, 0.3333, 0.4421], ["C", 1.0, 0.5, 0.4282], ["C", 0.1667, 0.8333, 0.4282], ["C", 0.0, 0.0, 0.4282], ["C", 0.1667, 0.3333, 0.4282], ["C", 0.3333, 0.6667, 0.4282], ["C", 0.3333, 0.1667, 0.4282], ["C", 0.5, 0.5, 0.4282], ["C", 0.6667, 0.8333, 0.4282], ["C", 0.5, 1.0, 0.4282], ["C", 0.6667, 0.3333, 0.4282], ["C", 0.8333, 0.6667, 0.4282], ["C", 0.8333, 0.1667, 0.4282], ["Si", 1.0, 0.5, 0.386], ["Si", 0.1667, 0.8333, 0.386], ["Si", 0.0, 0.0, 0.386], ["Si", 0.1667, 0.3333, 0.386], ["Si", 0.3333, 0.6667, 0.386], ["Si", 0.3333, 0.1667, 0.386], ["Si", 0.5, 0.5, 0.386], ["Si", 0.6667, 0.8333, 0.386], ["Si", 0.5, 1.0, 0.386], ["Si", 0.6667, 0.3333, 0.386], ["Si", 0.8333, 0.6667, 0.386], ["Si", 0.8333, 0.1667, 0.386], ["C", 0.1667, 0.6667, 0.3719], ["C", 0.3333, 0.0, 0.3719], ["C", 0.1667, 0.1667, 0.3719], ["C", 0.3333, 0.5, 0.3719], ["C", 0.5, 0.8333, 0.3719], ["C", 0.5, 0.3333, 0.3719], ["C", 0.6667, 0.6667, 0.3719], ["C", 0.8333, 0.0, 0.3719], ["C", 0.6667, 0.1667, 0.3719], ["C", 0.8333, 0.5, 0.3719], ["C", 0.0, 0.8333, 0.3719], ["C", 0.0, 0.3333, 0.3719], ["H", 0.1667, 0.6667, 0.3481], ["H", 0.3333, 0.0, 0.3481], ["H", 0.1667, 0.1667, 0.3481], ["H", 0.3333, 0.5, 0.3481], ["H", 0.5, 0.8333, 0.3481], ["H", 0.5, 0.3333, 0.3481], ["H", 0.6667, 0.6667, 0.3481], ["H", 0.8333, 0.0, 0.3481], ["H", 0.6667, 0.1667, 0.3481], ["H", 0.8333, 0.5, 0.3481], ["H", 0.0, 0.8333, 0.3481], ["H", 0.0, 0.3333, 0.3481], ["Si", 0.0004, 0.4983, 0.0004], ["Si", 0.1722, 0.8368, 0.9988], ["Si", 0.9987, 0.9982, 0.9968], ["Si", 0.1629, 0.3294, 0.0016], ["Si", 0.3366, 0.6681, 0.0013], ["Si", 0.3323, 0.1646, 0.0047], ["Si", 0.4892, 0.4903, 0.001], ["Si", 0.667, 0.8365, 0.9982], ["Si", 0.5022, 0.0033, 0.999], ["Si", 0.6666, 0.3385, 0.9996], ["Si", 0.8355, 0.6631, 0.9982], ["Si", 0.8332, 0.1685, 0.0004], ["C", 0.1684, 0.6682, 0.0137], ["C", 0.3354, 0.9996, 0.0145], ["C", 0.1633, 0.1629, 0.0148], ["C", 0.3303, 0.4984, 0.0149], ["C", 0.5026, 0.8367, 0.0137], ["C", 0.4998, 0.3331, 0.0153], ["C", 0.6638, 0.6633, 0.0106], ["C", 0.8338, 0.9992, 0.013], ["C", 0.6658, 0.1703, 0.0134], ["C", 0.834, 0.5, 0.0141], ["C", 0.0005, 0.8321, 0.0117], ["C", 0.9999, 0.3328, 0.0145], ["Si", 0.1668, 0.6672, 0.0558], ["Si", 0.3338, 0.9991, 0.0564], ["Si", 0.1646, 0.1651, 0.0565], ["Si", 0.3326, 0.4996, 0.0566], ["Si", 0.501, 0.8348, 0.0558], ["Si", 0.5006, 0.3338, 0.0569], ["Si", 0.666, 0.666, 0.0551], ["Si", 0.8335, 0.9994, 0.0553], ["Si", 0.6662, 0.1674, 0.0557], ["Si", 0.8335, 0.4999, 0.0559], ["Si", 1.0, 0.8329, 0.055], ["Si", 0.0, 0.3332, 0.0563], ["C", 0.1667, 0.5, 0.07], ["C", 0.3333, 0.8333, 0.07], ["C", 0.1667, 1.0, 0.07], ["C", 0.3333, 0.3333, 0.07], ["C", 0.5, 0.6667, 0.07], ["C", 0.5, 0.1667, 0.07], ["C", 0.6667, 0.5, 0.07], ["C", 0.8333, 0.8333, 0.07], ["C", 0.6667, 1.0, 0.07], ["C", 0.8333, 0.3333, 0.07], ["C", 0.0, 0.6667, 0.07], ["C", 0.0, 0.1667, 0.07], ["Si", 0.1667, 0.5, 0.1121], ["Si", 0.3333, 0.8333, 0.1121], ["Si", 0.1667, 1.0, 0.1121], ["Si", 0.3333, 0.3333, 0.1121], ["Si", 0.5, 0.6667, 0.1121], ["Si", 0.5, 0.1667, 0.1121], ["Si", 0.6667, 0.5, 0.1121], ["Si", 0.8333, 0.8333, 0.1121], ["Si", 0.6667, 1.0, 0.1121], ["Si", 0.8333, 0.3333, 0.1121], ["Si", 0.0, 0.6667, 0.1121], ["Si", 0.0, 0.1667, 0.1121], ["C", 0.1667, 0.6667, 0.1262], ["C", 0.3333, 0.0, 0.1262], ["C", 0.1667, 0.1667, 0.1262], ["C", 0.3333, 0.5, 0.1262], ["C", 0.5, 0.8333, 0.1262], ["C", 0.5, 0.3333, 0.1262], ["C", 0.6667, 0.6667, 0.1262], ["C", 0.8333, 0.0, 0.1262], ["C", 0.6667, 0.1667, 0.1262], ["C", 0.8333, 0.5, 0.1262], ["C", 0.0, 0.8333, 0.1262], ["C", 0.0, 0.3333, 0.1262], ["Si", 0.1667, 0.6667, 0.1682], ["Si", 0.3333, 0.0, 0.1682], ["Si", 0.1667, 0.1667, 0.1682], ["Si", 0.3333, 0.5, 0.1682], ["Si", 0.5, 0.8333, 0.1682], ["Si", 0.5, 0.3333, 0.1682], ["Si", 0.6667, 0.6667, 0.1682], ["Si", 0.8333, 0.0, 0.1682], ["Si", 0.6667, 0.1667, 0.1682], ["Si", 0.8333, 0.5, 0.1682], ["Si", 0.0, 0.8333, 0.1682], ["Si", 0.0, 0.3333, 0.1682], ["C", 1.0, 0.5, 0.1821], ["C", 0.1667, 0.8333, 0.1821], ["C", 0.0, 0.0, 0.1821], ["C", 0.1667, 0.3333, 0.1821], ["C", 0.3333, 0.6667, 0.1821], ["C", 0.3333, 0.1667, 0.1821], ["C", 0.5, 0.5, 0.1821], ["C", 0.6667, 0.8333, 0.1821], ["C", 0.5, 1.0, 0.1821], ["C", 0.6667, 0.3333, 0.1821], ["C", 0.8333, 0.6667, 0.1821], ["C", 0.8333, 0.1667, 0.1821], ["Si", 1.0, 0.5, 0.2243], ["Si", 0.1667, 0.8333, 0.2243], ["Si", 0.0, 0.0, 0.2243], ["Si", 0.1667, 0.3333, 0.2243], ["Si", 0.3333, 0.6667, 0.2243], ["Si", 0.3333, 0.1667, 0.2243], ["Si", 0.5, 0.5, 0.2243], ["Si", 0.6667, 0.8333, 0.2243], ["Si", 0.5, 1.0, 0.2243], ["Si", 0.6667, 0.3333, 0.2243], ["Si", 0.8333, 0.6667, 0.2243], ["Si", 0.8333, 0.1667, 0.2243], ["C", 0.1667, 0.6667, 0.2383], ["C", 0.3333, 0.0, 0.2383], ["C", 0.1667, 0.1667, 0.2383], ["C", 0.3333, 0.5, 0.2383], ["C", 0.5, 0.8333, 0.2383], ["C", 0.5, 0.3333, 0.2383], ["C", 0.6667, 0.6667, 0.2383], ["C", 0.8333, 0.0, 0.2383], ["C", 0.6667, 0.1667, 0.2383], ["C", 0.8333, 0.5, 0.2383], ["C", 0.0, 0.8333, 0.2383], ["C", 0.0, 0.3333, 0.2383], ["H", 0.1667, 0.6667, 0.2622], ["H", 0.3333, 0.0, 0.2622], ["H", 0.1667, 0.1667, 0.2622], ["H", 0.3333, 0.5, 0.2622], ["H", 0.5, 0.8333, 0.2622], ["H", 0.5, 0.3333, 0.2622], ["H", 0.6667, 0.6667, 0.2622], ["H", 0.8333, 0.0, 0.2622], ["H", 0.6667, 0.1667, 0.2622], ["H", 0.8333, 0.5, 0.2622], ["H", 0.0, 0.8333, 0.2622], ["H", 0.0, 0.3333, 0.2622], ["Tm", 0.5192, 0.6093, 0.7975], ["Si", 0.9574, 0.2353, 0.8772], ["O", 0.3075, 0.5177, 0.6989], ["O", 0.2734, 0.2206, 0.919], ["O", 0.4451, 0.4519, 0.9634], ["O", 0.3569, 0.6781, 0.8609], ["O", 0.2137, 0.8854, 0.8473], ["O", 0.3275, 0.6688, 0.6466], ["O", 0.0021, 0.9973, 0.9606], ["O", 0.4514, 0.9233, 0.8029], ["O", 0.739, 0.0918, 0.811], ["Si", 0.8583, 0.6699, 0.7908], ["O", 0.815, 0.4557, 0.9145], ["Tm", 0.779, 0.3031, 0.7953], ["O", 0.1064, 0.3986, 0.872], ["O", 0.1193, 0.246, 0.7523], ["Si", 0.7256, 0.3163, 0.892], ["O", 0.3061, 0.4241, 0.7864], ["O", 0.0137, 0.2643, 0.8011], ["O", 0.9865, 0.0371, 0.7118], ["O", 0.172, 0.3151, 0.9649], ["O", 0.551, 0.9675, 0.7493], ["Tm", 0.8018, 0.7883, 0.7318], ["O", 0.7088, 0.6441, 0.7735], ["O", 0.6565, 0.554, 0.6966], ["O", 0.8407, 0.1507, 0.7377], ["O", 0.4023, 0.8366, 0.6933], ["Si", 0.9643, 0.1058, 0.7415], ["O", 0.8982, 0.9752, 0.7658], ["O", 0.6039, 0.1736, 0.9093], ["Si", 0.4789, 0.0043, 0.6831], ["O", 0.5063, 0.0142, 0.9619], ["O", 0.6716, 0.839, 0.7071], ["O", 0.9674, 0.1202, 0.8561], ["O", 0.577, 0.8289, 0.9027], ["O", 0.1722, 0.3451, 0.6469], ["O", 0.0449, 0.3386, 0.6979], ["O", 0.5698, 0.5068, 0.8341], ["Tm", 0.1694, 0.6563, 0.9407], ["Tm", 0.83, 0.9855, 0.6741], ["Si", 0.2153, 0.5624, 0.8813], ["O", 0.813, 0.6398, 0.6447], ["O", 0.6353, 0.5503, 0.9197], ["Tm", 0.4831, 0.3271, 0.6752], ["O", 0.1651, 0.8384, 0.6485], ["Si", 0.5397, 0.3421, 0.8412], ["O", 0.1429, 0.8348, 0.7122], ["O", 0.0072, 0.0085, 0.6469], ["O", 0.166, 0.1293, 0.8023], ["O", 0.1247, 0.6568, 0.8865], ["Si", 0.1207, 0.7585, 0.7438], ["Tm", 0.3205, 0.0647, 0.8182], ["O", 0.8291, 0.1728, 0.9651], ["Tm", 0.1622, 0.0112, 0.6808], ["Si", 0.3003, 0.2946, 0.9509], ["O", 0.8315, 0.2807, 0.872], ["Si", 0.1917, 0.3564, 0.6825], ["O", 0.326, 0.1651, 0.6455], ["O", 0.8742, 0.8235, 0.888], ["O", 0.8986, 0.7987, 0.6901], ["O", 0.2019, 0.8496, 0.9625], ["Tm", 0.9049, 0.0148, 0.8145], ["O", 0.684, 0.2533, 0.7531], ["O", 0.6679, 0.331, 0.6489], ["Si", 0.7327, 0.5052, 0.9398], ["O", 0.5551, 0.9624, 0.8553], ["Tm", 0.2228, 0.4915, 0.7429], ["O", 0.568, 0.2563, 0.8138], ["Tm", 0.6973, 0.0414, 0.9337], ["O", 0.3988, 0.695, 0.7672], ["O", 0.9789, 0.743, 0.7628], ["O", 0.3349, 0.1748, 0.9677], ["O", 0.8531, 0.5271, 0.8038], ["O", 0.6672, 0.3899, 0.8671], ["Si", 0.6752, 0.1191, 0.7354], ["O", 0.3817, 0.2204, 0.8516], ["O", 0.4881, 0.5002, 0.6473], ["O", 0.5093, 0.0093, 0.6475], ["O", 0.0125, 0.5003, 0.646], ["O", 0.6317, 0.8198, 0.8179], ["Tm", 0.7848, 0.653, 0.8615], ["O", 0.6574, 0.3657, 0.9631], ["Si", 0.4141, 0.8543, 0.7686], ["Tm", 0.016, 0.0093, 0.9133], ["O", 0.4027, 0.0951, 0.6934], ["O", 0.6497, 0.1106, 0.6988], ["O", 0.2648, 0.8601, 0.7649], ["O", 0.6584, 0.8406, 0.9613], ["O", 0.8821, 0.7779, 0.8192], ["Tm", 0.5034, 0.6891, 0.6769], ["O", 0.3469, 0.6672, 0.965], ["O", 0.0065, 0.5014, 0.9645], ["O", 0.3649, 0.8803, 0.8968], ["O", 0.9067, 0.5531, 0.692], ["O", 0.1657, 0.9231, 0.9053], ["Tm", 0.5105, 0.6524, 0.9345], ["O", 0.2881, 0.5701, 0.913], ["O", 0.9183, 0.1533, 0.9093], ["O", 0.1154, 0.6055, 0.739], ["O", 0.8375, 0.1646, 0.6471], ["Si", 0.8165, 0.6296, 0.6803], ["Tm", 0.1658, 0.6812, 0.6777], ["Si", 0.4698, 0.8324, 0.8785], ["O", 0.8355, 0.6446, 0.9612], ["Si", 0.5957, 0.9494, 0.8212], ["O", 0.6661, 0.8302, 0.6455], ["Tm", 0.3723, 0.0595, 0.9312], ["Si", 0.158, 0.2683, 0.7894], ["O", 0.2587, 0.257, 0.6933], ["Tm", 0.8562, 0.3406, 0.6754], ["Si", 0.2043, 0.8386, 0.8808]]}, "definitions": "The barrier for holes is the channel's valence edge less the insulator's, and that for electrons is the insulator's conduction edge less the channel's. By our own rule, the glass's valence edge passes over one filled level for every 20 anions, which in oxides usually puts it 0.2 to 0.7 eV under the highest, and with nitrogen can put it further. Its conduction edge passes over up to as many empty levels that are spread over fewer than ten atoms.", "run_times": ["r²SCAN and HSE06 on the channel's crystal in our DFT code (8 atoms): 8 s on 16 vCPUs (Intel Xeon).", "melt, quench and vibrations of the glass with PET-MAD, 6 runs (110 atoms): 1,064 to 2,421 s each on 4 vCPUs (AMD EPYC, Intel Xeon).", "r²SCAN relaxation of the glass in our DFT code, 6 runs (110 atoms): 230 to 1,278 s each on 16 vCPUs (AMD EPYC, Intel Xeon).", "levels of the glass in our DFT code, once with HSE06 and twice with dielectric-dependent PBE0, 6 runs (110 atoms): 222 to 451 s each on 16 vCPUs (AMD EPYC, Intel Xeon).", "melt and quench of the insulator on the channel with PET-MAD, 10 runs (279 atoms): 735 to 2,079 s each on 16 vCPUs (AMD EPYC, Intel Xeon).", "r²SCAN relaxation of the stack in our DFT code, 10 runs (375 atoms): 223 to 399 s each on 16 vCPUs (AMD EPYC, Intel Xeon)."]}